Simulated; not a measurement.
{"formula": "Pt8In2P", "space_group": "P4/mmm", "property": "optical response and colour of a metal", "method": {"name": "r²SCAN", "program": "dft", "known_error": "In our tests on 21 metals, its reflectance near 633 nm missed the measured one by 4 percentage points in the median, but by 19 to 28 in copper, TiN and AuAl₂, and in an earlier test by 38 in VN."}, "notes": ["The spectrum is that of independent particles, without local fields or spin–orbit coupling. The free electrons' damping isn't calculated, but taken as 0.1 eV. The transitions between bands are smeared by 0.1 eV, and their lifetimes, which would smooth peaks and dips, are left out.", "A reflectance is a flat surface's at normal incidence, and the colour is that of its mirror reflection in daylight. They and ε are means over polarisations. The film is free-standing and has that mean ε, and the sunlight is AM1.5G. The sphere is far smaller than the wavelength, and a value for a range is a mean over photon energy.", "The lowest plasmon is taken as the first energy at which ε₁ rises through zero with an ε₂ under 2, or under 5 if that zero is sharp. The strongest peak of energy loss can lie far higher. Over 8 eV ε₁ often grazes zero, so the plasmon can be many eV wide, and another zero could have counted. Its energy hasn't been tested against measurement."], "values": {"unscreened_plasma_energy_of_free_electrons_eV": 3.13, "least_unscreened_plasma_energy_over_polarisations_eV": 2.57, "polarisation_of_plasmon_and_onset": "across c", "lowest_plasmon_eV": 21.24, "interband_onset_eV": null, "reflectance_percent": {"450 nm": 61, "550 nm": 63, "633 nm": 65, "650 nm": 65}, "permittivity_at_633_nm": {"ε1": -4.5, "ε2": 34}, "interband_ε2": {"0.5 eV": 31, "0.75 eV": 39, "1 eV": 36, "1.25 eV": 32, "1.5 eV": 47, "2 eV": 32, "3 eV": 14, "5 eV": 7.5}, "plasmonic_quality_−ε1/ε2_at_633_nm": 0.13, "colour_CIELAB": {"L*": 83, "a*": 0, "b*": 2, "C*": 2}, "sunlight_absorbed_by_an_opaque_piece_percent": 39, "daylight_through_a_10_nm_film_percent": 15, "width_of_hyperbolic_range_eV": 0.0, "absorption_of_a_small_sphere_in_water_um2_per_um3": {"400 to 700 nm": 12, "700 to 1350 nm": 2.9}, "mean_interband_ε2_from_800_to_2500_nm": 37}, "structure": {"cell": {"a": 3.97, "c": 11.106}, "sites": [["Pt", "2e", 0, 0.5, 0.5], ["Pt", "2g", 0, 0, 0.3169], ["Pt", "4i", 0, 0.5, 0.1281], ["In", "2h", 0.5, 0.5, 0.316], ["P", "1a", 0, 0, 0]], "relaxed_in": "r²SCAN", "starting_structure": "a calculated one, made by putting other elements into a structure from the Materials Project or the Crystallography Open Database and relaxing it with the learned potential PET-OMat"}, "ground_state": {"method": "r²SCAN", "program": "dft", "energy_above_hull_meV_per_atom": 0, "magnetic_order": "none"}, "notes_on_the_results": {"notes": ["The free electrons' plasma energy is 3.13 eV (3.4 across c and 2.6 along c). The plasmon is given for light polarised across c, where the crystal conducts best. That polarisation's ε₁ first rises through zero at 0.51 eV, but with an ε₂ of 35 that is too damped to count as a plasmon. The lowest zero that is sharp, or has little loss, is the plasmon at 21.24 eV.", "Up to 8 eV, the mean ε₂ of the transitions between bands has local peaks of 40 at 0.8 eV and 48 at 1.6 eV. For light polarised across c, the ε₂ of the transitions between bands is already over 1 at 0.3 eV, the lowest energy that is looked at, so no onset is given. A clear window, in which it stays under 1 just above the plasmon, is looked for only where the plasmon lies under 5 eV.", "At 633 nm, by axis, ε is −11 + 34i across c and 9.4 + 33i along c. Depending on the polarisation, it reflects 68% across c and 58% along c, a contrast of 10 points.", "The absorption of a small sphere of it in water has no strong, clear peak between 0.5 and 5 eV, but rises to 55 μm² per μm³ by 5 eV. The sphere's plasmon needs ε₁ near −3.5 and a small ε₂.", "From 7.49 eV to 7.98 eV, ε₁ is negative for one polarisation and positive for another, and that is the widest of several such stretches. But to count as hyperbolic it has to be larger in size than ε₂ in both, and no such range is 0.05 eV wide. Within that stretch it comes nearest at 7.89 eV, where ε is −0.34 + 5.6i across c and 0.42 + 6.7i along c."]}, "run_times": {"this_property": ["r²SCAN single point with independent-particle optics (11 atoms, 324 k-points, 162-point k-mesh for the optics, 182 bands, k·p interpolation between the k-points): 2.7 min on 4 vCPUs (AMD EPYC)."]}}